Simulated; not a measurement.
{"property": "binding energies and charge levels of a defect pair", "host": "wurtzite GaN", "formula": "GaN", "space_group": "P6_3mc", "defect": "a vacancy of Ga next to an interstitial F", "symbol": "v_Ga–F_i", "method": "The defects' values and the gaps are calculated by DFT, and not measured. The main ones are the hybrid HSE06's, with r²SCAN's beside them where those were obtained. The program is the DFT code (and for some runs version 0.2.0), a plane-wave PAW code, at 420 eV, with one mean-value k-point in each supercell. In every functional the cell is held at r²SCAN's lattice, and the host's sites and the distances between them are r²SCAN's. At each charge r²SCAN relaxed many starts in the small cell (sites, bonds made or broken, spins and random moves), and the best of those in the main cell. HSE06 then relaxed the best few at the charges that might be stable, with further starts where a carrier might settle on one atom. Charged cells have Kumagai and Oba's correction (Phys. Rev. B 89, 195205), by our own code, with the static permittivity. Band edges are the perfect crystal's in the same functional, a hybrid's from a coarse mesh plus r²SCAN's change to a fine one, and they aren't shifted to the measured gap. As a check of the size, r²SCAN's lowest structures were relaxed again in the large cell. There is no spin–orbit coupling, dispersion term or vibrational energy. Each run's spin is collinear and fixed. Open shells with no net spin were tried only on dangling bonds in a covalent crystal, or where some moments had turned over by themselves. Holes on separate anions were mostly tried only with parallel spins, so their net spin is undecided.", "known_error": "Against 60 measured levels of pairs, most of them in Si and none a deep one in an oxide, this method's HSE06 missed by 0.09 eV on average and by at most 0.42, so close levels or spins may be in the wrong order, and 14 of the 60 came out metastable or at or beyond a band's edge. Against 18 measured binding energies HSE06 missed by 0.21 eV on average and by at most 0.74, nearly always binding too strongly. Other functionals' values weren't checked against measurements. Levels in wide-gap oxides and nitrides are probably less sure, since they move with the share of exact exchange. The large cell moved about 95% of r²SCAN's levels and bindings by 0.09 eV or less, though it tends to move a layered host's further. Searching 61 defects again, with three times the random moves, found a lower state in HSE06 for 5 of them, by 0.2 to 0.5 eV, and at 7 of 183 stable charges.", "definitions": "The two parts are nearest neighbours of their kinds of site, and an interstitial lies beside its partner or on an atom beside it. A binding energy is the separate parts' energy less the pair's, so it's positive where they attract. At a fixed charge the parts share it in the cheapest way that their counted states allow, which may leave a hole (h⁺) or an electron (e⁻) to the crystal. At a given Fermi level each has its own stable charge, and electrons come and go at that level. A neutral defect is the lowest of its neutral state and its charged ones with their carriers given to the crystal, at the band's edge or self-trapped. Each charge has the lowest sites, shape and spin that were found for it, so a level may join states on unlike sites. Levels are thermodynamic. Stable charges, structures and unlabelled values are HSE06's. A level at or just beyond an edge is of a localised state, and may lie inside the real gap, above all where HSE06's is too narrow. Another functional's values are for the same charges, from its own valence band, and may lie outside its own gap. They're left out where no such state was obtained in it, or its lowest isn't counted. A state isn't counted if a carrier has over 30% of its weight spread on the far half of the atoms, so shallow, hydrogen-like levels are missing, and such a donor or acceptor shows as charged across the gap. Nor is one in which the host breaks down at an extreme charge, by joining its anions with more holes than the parts bring or by further atoms leaving their sites, though most that have a milder charge's shape do count, as do most pairs with v_O at +2. Such states weren't searched in full. A state's energy is its cell's less the perfect cell's, with its electrons exchanged at the valence band's top and no reservoir for its atoms. Its nearest atoms are in Å from its middle. An atom's moment is the spin in its share of the cell, which can be a neighbour's dangling bond's. A small v is a vacancy.", "notes_with_values_in_HSE06_unless_they_name_another_method": ["Some of these results are doubtful; see the notes after them."], "band_gap_eV": {"HSE06": 3.2, "r2SCAN": 2.35}, "binding_energies": {"at_fixed_charge": [{"reaction": "v_Ga(0) + F_i(+1) → v_Ga–F_i(+1)", "binding_eV": {"HSE06": 3.3, "r2SCAN": 3.06, "r2SCAN_in_the_large_cell": 3.07}}, {"reaction": "v_Ga(+1) + F_i(-1) → v_Ga–F_i(0)", "binding_eV": {"HSE06": 2.93, "r2SCAN": 2.73, "r2SCAN_in_the_large_cell": 2.72}}, {"reaction": "v_Ga(0) + F_i(-1) → v_Ga–F_i(-1)", "binding_eV": {"HSE06": 2.07, "r2SCAN": 1.69, "r2SCAN_in_the_large_cell": 1.68}}, {"reaction": "v_Ga(-1) + F_i(-1) → v_Ga–F_i(-2)", "binding_eV": {"HSE06": 1.52, "r2SCAN": 1.12, "r2SCAN_in_the_large_cell": 1.11}}, {"reaction": "v_Ga(-3) + F_i(-1) → v_Ga–F_i(-4)", "binding_eV": {"HSE06": -0.38, "r2SCAN": -0.43, "r2SCAN_in_the_large_cell": -0.43}}], "by_fermi_level_in_HSE06": [{"fermi_level": "the valence band's top", "reaction": "v_Ga(+1) + F_i(+1) + e⁻ → v_Ga–F_i(+1)", "doubt": "Undecided, since in HSE06 it would move by -0.6 eV with the rearranged states that aren't counted.", "binding_eV": {"HSE06": 2.58}}, {"fermi_level": "mid-gap", "reaction": "v_Ga(-1) + F_i(-1) → v_Ga–F_i(-1) + e⁻", "binding_eV": {"HSE06": 1.89}}, {"fermi_level": "the conduction band's bottom", "reaction": "v_Ga(-3) + F_i(-1) → v_Ga–F_i(-4)", "binding_eV": {"HSE06": -0.38}}], "between_neutral_defects_in_HSE06": {"binding_eV": {"HSE06": 2.98}, "with_their_carriers_in_the_crystal": []}}, "stable_charges_in_HSE06": [1, 0, -1, -2, -4], "charge_transition_levels": [{"transition": "(+1/0)", "above_valence_band_eV": {"HSE06": 1.1, "r2SCAN": 0.49, "r2SCAN_in_the_large_cell": 0.51}, "below_conduction_band_in_HSE06_eV": 2.09}, {"transition": "(0/-1)", "above_valence_band_eV": {"HSE06": 1.58, "r2SCAN": 1.08, "r2SCAN_in_the_large_cell": 1.07}, "below_conduction_band_in_HSE06_eV": 1.62}, {"transition": "(-1/-2)", "above_valence_band_eV": {"HSE06": 1.97, "r2SCAN": 1.56, "r2SCAN_in_the_large_cell": 1.57}, "below_conduction_band_in_HSE06_eV": 1.23}, {"transition": "(-2/-4)", "above_valence_band_eV": {"HSE06": 2.97, "r2SCAN": 2.32, "r2SCAN_in_the_large_cell": 2.32}, "below_conduction_band_in_HSE06_eV": 0.22}], "levels_of_metastable_charges_between": [{"transition": "(-2/-3)", "above_valence_band_eV": {"HSE06": 2.99, "r2SCAN": 2.2, "r2SCAN_in_the_large_cell": 2.19}, "below_conduction_band_in_HSE06_eV": 0.21}, {"transition": "(-3/-4)", "above_valence_band_eV": {"HSE06": 2.96, "r2SCAN": 2.45, "r2SCAN_in_the_large_cell": 2.45}, "below_conduction_band_in_HSE06_eV": 0.24}], "parts_alone": {"v_Ga": {"stable_charges_in_HSE06": [1, 0, -1, -2, -3], "charge_transition_levels": [{"transition": "(+1/0)", "above_valence_band_eV": {"HSE06": 0.72, "r2SCAN": 0.04, "r2SCAN_in_the_large_cell": 0.04}, "below_conduction_band_in_HSE06_eV": 2.48}, {"transition": "(0/-1)", "above_valence_band_eV": {"HSE06": 1.42, "r2SCAN": 0.98, "r2SCAN_in_the_large_cell": 1.0}, "below_conduction_band_in_HSE06_eV": 1.78}, {"transition": "(-1/-2)", "above_valence_band_eV": {"HSE06": 1.83, "r2SCAN": 1.36, "r2SCAN_in_the_large_cell": 1.35}, "below_conduction_band_in_HSE06_eV": 1.37}, {"transition": "(-2/-3)", "above_valence_band_eV": {"HSE06": 2.22, "r2SCAN": 1.74, "r2SCAN_in_the_large_cell": 1.74}, "below_conduction_band_in_HSE06_eV": 0.98}]}, "F_i": {"stable_charges_in_HSE06": [1, -1], "charge_transition_levels": [{"transition": "(+1/-1)", "above_valence_band_eV": {"HSE06": 0.73, "r2SCAN": 0.1, "r2SCAN_in_the_large_cell": 0.1}, "below_conduction_band_in_HSE06_eV": 2.47}], "levels_of_metastable_charges_between": [{"transition": "(+1/0)", "above_valence_band_eV": {"HSE06": 0.78, "r2SCAN": 0.05, "r2SCAN_in_the_large_cell": 0.05}, "below_conduction_band_in_HSE06_eV": 2.42}, {"transition": "(0/-1)", "above_valence_band_eV": {"HSE06": 0.67, "r2SCAN": 0.16, "r2SCAN_in_the_large_cell": 0.14}, "below_conduction_band_in_HSE06_eV": 2.52}]}}, "states": [{"method": "HSE06", "charge": 2, "stable_for_fermi_levels_eV": null, "net_spin_μB": 0, "structure": "One N lies between the sites, with 1 N at 1.23 Å and 2 Ga at 2.06 Å. One N lies between the sites, with 1 N at 1.23 Å and 2 Ga at 2.06 Å. One F lies 0.85 Å from a 4-fold site of Ga, with 1 N at 1.43 Å. A 4-fold site of N is empty, 1.13 Å from the N, 2.28 Å from the N and 2.35 Å from the F. A 4-fold site of N is empty, 2.29 Å from the N, 1.14 Å from the N and 2.41 Å from the F. The two empty sites are 3.18 Å apart.", "energy_eV": {"HSE06": 2983.708}, "of_which_Kumagai_Oba_correction_eV": 0.411}, {"method": "HSE06", "charge": 1, "stable_for_fermi_levels_eV": [0.0, 1.1], "net_spin_μB": 1, "structure": "One F lies 0.69 Å from a 4-fold site of Ga, with 1 N at 1.45 Å. Its largest moments, in μB, are -0.86 on N, 0.86 on N and 0.86 on N. With opposed moments it may be a broken-symmetry stand-in, in which case the true spin state and the gaps to other spins may differ.", "energy_eV": {"HSE06": 2983.436}, "of_which_Kumagai_Oba_correction_eV": 0.067, "nearest_atoms": ["F 0.00 0.00 0.00", "N 0.00 0.00 1.45", "N -1.85 -1.06 -1.44", "N 0.01 2.14 -1.44", "N 1.86 -1.07 -1.44"], "next_state_found": {"method": "HSE06", "higher_by_eV": {"HSE06": 0.02}, "net_spin_μB": 3, "structure": "One F lies 0.69 Å from a 4-fold site of Ga, with 1 N at 1.45 Å. Its largest moments, in μB, are 0.87 on N, 0.87 on N and 0.87 on N."}}, {"method": "HSE06", "charge": 0, "stable_for_fermi_levels_eV": [1.1, 1.58], "net_spin_μB": 2, "structure": "One F lies 0.78 Å from a 4-fold site of Ga, with 1 N at 1.44 Å. Its largest moments, in μB, are 0.84 on N and 0.83 on N.", "energy_eV": {"HSE06": 2984.539}, "of_which_Kumagai_Oba_correction_eV": 0, "nearest_atoms": ["F 0.00 0.00 0.00", "N 1.21 -0.53 -0.57", "N -0.57 0.53 2.41", "N -2.43 -0.54 -0.62", "Ga 1.07 -2.35 0.14", "N -0.58 2.53 -0.55"], "next_state_found": {"method": "HSE06", "higher_by_eV": {"HSE06": 0.01}, "net_spin_μB": 0, "structure": "One F lies 0.79 Å from a 4-fold site of Ga, with 1 N at 1.44 Å. Its largest moments, in μB, are 0.85 on N and -0.85 on N. With opposed moments it may be a broken-symmetry stand-in, in which case the true spin state and the gaps to other spins may differ."}}, {"method": "HSE06", "charge": -1, "stable_for_fermi_levels_eV": [1.58, 1.97], "net_spin_μB": 1, "structure": "One F lies 0.80 Å from a 4-fold site of Ga, with 1 N at 1.43 Å. Its largest moments, in μB, are 0.84 on N.", "energy_eV": {"HSE06": 2986.117}, "of_which_Kumagai_Oba_correction_eV": 0.257, "nearest_atoms": ["F 0.00 0.00 0.00", "N 1.25 -0.53 -0.46", "N -2.41 -0.53 -0.47", "Ga 1.10 -2.32 0.30", "N -0.55 0.54 2.50", "N -0.55 2.58 -0.43", "Ga 1.08 -0.39 -2.42"], "next_state_found": {"method": "HSE06", "higher_by_eV": {"HSE06": 0.11}, "net_spin_μB": 1, "structure": "One N lies between the sites, with 1 N at 1.41 Å and 1 Ga at 2.24 Å. One F lies 0.75 Å from a 4-fold site of N, with 3 Ga at 1.91 to 2.07 Å and 1 N at 2.34 Å. A 4-fold site of Ga is empty, 1.22 Å from the N and 2.66 Å from the F. Those two atoms are 2.34 Å apart. Its largest moments, in μB, are 0.72 on N and 0.14 on N."}}, {"method": "HSE06", "charge": -2, "stable_for_fermi_levels_eV": [1.97, 2.97], "net_spin_μB": 0, "structure": "One F lies 0.82 Å from a 4-fold site of Ga, with 1 N at 1.43 Å.", "energy_eV": {"HSE06": 2988.088}, "of_which_Kumagai_Oba_correction_eV": 0.838, "nearest_atoms": ["F 0.00 0.00 0.00", "N 1.14 -0.65 -0.56", "N -0.71 0.41 2.47", "Ga 0.93 -2.44 0.19", "Ga 2.59 0.43 0.19", "N -2.51 -0.63 -0.55", "N -0.70 2.50 -0.55", "Ga 0.91 -0.51 -2.51"], "next_state_found": {"method": "HSE06", "higher_by_eV": {"HSE06": 0.06}, "net_spin_μB": 0, "structure": "One F lies 0.81 Å from a 4-fold site of Ga, with 1 N at 1.42 Å."}}, {"method": "HSE06", "charge": -3, "stable_for_fermi_levels_eV": null, "net_spin_μB": 1, "structure": "One F lies between the sites, with 3 Ga at 1.98 to 2.50 Å and 4 N at 2.29 to 2.57 Å. A 4-fold site of Ga is empty, 1.45 Å from the F. Of the host's other atoms, these have drawn together: Ga–N from 3.23 to 2.21 Å. Its largest moments, in μB, are 0.84 on N.", "energy_eV": {"HSE06": 2991.079}, "of_which_Kumagai_Oba_correction_eV": 1.728}, {"method": "HSE06", "charge": -4, "stable_for_fermi_levels_eV": [2.97, 3.2], "net_spin_μB": 0, "structure": "One F lies between the sites, with 4 Ga at 2.03 to 2.55 Å and 6 N at 2.53 to 2.64 Å. A 4-fold site of Ga is empty, 1.56 Å from the F. Of the host's other atoms, these have drawn together: Ga–N from 3.23 to 2.17 Å.", "energy_eV": {"HSE06": 2994.035}, "of_which_Kumagai_Oba_correction_eV": 2.931, "nearest_atoms": ["F 0.00 0.71 0.32", "Ga 1.51 1.93 -0.30", "Ga -1.50 1.93 -0.30", "N 0.00 -2.68 -1.00", "N -2.04 0.40 -1.18", "N 2.05 0.40 -1.18", "N 0.00 -0.76 2.38", "N -1.64 2.09 1.68", "N 1.64 2.09 1.68", "Ga 1.58 0.23 2.26", "Ga -1.58 0.23 2.25", "N 0.00 3.00 -0.99"], "next_state_found": {"method": "HSE06", "higher_by_eV": {"HSE06": 0.57}, "net_spin_μB": 0, "structure": "One F lies between the sites, with 5 Ga at 1.96 to 2.51 Å and 6 N at 2.32 to 2.50 Å. A 4-fold site of Ga is empty, 2.47 Å from the F."}}], "search": {"charges_tried": [-6, -5, -4, -3, -2, -1, 0, 1, 2], "r2SCAN_relaxations_in_the_small_cell": 568, "r2SCAN_relaxations_in_the_main_cell": 63, "HSE06_relaxations": 50}, "host_crystal": {"lattice": "relaxed in r²SCAN", "primitive_cell_Å": ["3.1830 0.0000 0.0000", "-1.5915 2.7566 0.0000", "0.0000 0.0000 5.1833"], "atoms_Å": ["Ga 0.0000 1.8377 0.0001", "Ga 1.5915 0.9189 2.5917", "N 0.0000 1.8377 1.9530", "N 1.5915 0.9189 4.5447"], "static_permittivity_in_r2SCAN_xx_yy_zz": [9.6, 9.6, 10.6], "supercells": {"small": {"atoms": 72, "nearest_image_Å": 9.9}, "main": {"atoms": 156, "nearest_image_Å": 12.6, "matrix": [[3, -1, 1], [-2, -3, 2], [1, -2, -2]], "k_point": [0.23, 0.27, 0.25]}, "large": {"atoms": 312, "nearest_image_Å": 16.4}}}, "notes_on_the_results": {"notes_with_values_in_HSE06_unless_they_name_another_method": ["v_Ga–F_i(+1) has another spin within 0.1 eV, so its spin is undecided.", "v_Ga–F_i(0) is metastable: in r²SCAN the same atoms are 1.14 eV lower as another defect, which isn't counted and wasn't itself searched. There: One F lies 0.51 Å from a 4-fold site of N, with 3 Ga at 2.00 to 2.07 Å and 1 N at 2.50 Å. One N lies 0.93 Å from a 4-fold site of Ga, with 1 N at 1.34 Å. Those two atoms are 2.50 Å apart. Its largest moments, in μB, are 1.38 on N and 0.23 on N.", "v_Ga–F_i(0) has another spin within 0.1 eV, so its spin is undecided.", "v_Ga–F_i(-4) has a charge correction of 2.9 eV, so its energy is less sure.", "v_Ga–F_i(-4) fits a point charge poorly, so its correction may be off by 0.2 eV, by a rough estimate.", "In r²SCAN, at some Fermi levels, the atoms of v_Ga–F_i are lower as another defect of charge +2, which isn't counted. There: One N lies on a 4-fold site of Ga, with 3 N at 1.55 to 1.59 Å. One F lies 0.48 Å from a 4-fold site of N, with 3 Ga at 2.04 to 2.07 Å and 1 N at 2.63 Å. Those two atoms are 2.63 Å apart.", "v_Ga(+1) has another spin within 0.1 eV, so its spin is undecided.", "v_Ga(0) has another spin within 0.1 eV, so its spin is undecided.", "v_Ga(+2) has a state in which atoms of the host have joined or left their sites to take the further holes, which isn't counted. It would lie under the less positive charges for a Fermi level below 0.34 eV.", "v_Ga(+3) has a state in which atoms of the host have joined or left their sites to take the further holes, which isn't counted. It would lie under the less positive charges for a Fermi level below 0.28 eV.", "In r²SCAN, at some Fermi levels, the atoms of F_i are lower as another defect of charge +2, which isn't counted. There: One N lies between the sites, with 1 N at 1.38 Å and 2 Ga at 1.82 to 2.11 Å. One F lies 0.53 Å from a 4-fold site of N, with 4 Ga at 2.00 to 2.55 Å and 1 N at 2.40 Å. Those two atoms are 2.40 Å apart. Of the host's other atoms, these have drawn apart: N–Ga from 1.95 to 2.65 Å. Its largest moments, in μB, are 0.63 on N and 0.22 on N."]}, "run_times": ["search of many r²SCAN relaxations, four at a time, in the small cell, 14 runs (71 to 73 atoms): 646 to 2,629 s each on 16 vCPUs (AMD EPYC).", "r²SCAN relaxation, in the main cell, 64 runs: 49 to 374 s each on 8 vCPUs (AMD EPYC, Intel Xeon).", "HSE06 band edges, in the primitive cell (4 atoms): 11 s on 32 vCPUs (AMD EPYC).", "r²SCAN band edges, in the primitive cell, 2 runs (4 atoms): 6 to 9 s each on 32 vCPUs (AMD EPYC).", "HSE06 relaxation, in the main cell, 51 runs: 6 to 26 s each on one H100.", "r²SCAN relaxation, in the large cell: 58 s on 32 vCPUs (AMD EPYC).", "r²SCAN relaxation, in the large cell, 6 runs: 6 to 12 s each on one H100."]}